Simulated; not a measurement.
{"formula": "TlVW2O8", "space_group": "P-3m1", "property": "effective masses", "method": {"name": "r²SCAN+U without spin–orbit coupling or phonons, as the bare bands' conductivity masses, averaged over each edge's carriers at 300 K", "program": "The DFT code and BoltzTraP2 26.3.1"}, "notes": ["A carrier's mass is the harmonic mean over directions.", "The distance to the next band is the least at one k-point, among the states within 0.1 eV of the edge.", "The masses are averaged over magnetic domains.", "The moments are held in their order, which a real crystal may have lost at 300 K. Another order, even of nearly the same energy, can halve or double a heavy mass.", "Values are capped at 50 mₑ. A heavier mass is only rough, and the interpolation's noise can make it far too light.", "These masses can depend strongly on the U, and with the same U two codes differed by a quarter in one of our tests. Real carriers in such a crystal may hop as small polarons, which are left out.", "The remaining notes are on the crystal's structure and ground state.", "In our tests on oxides, the gap in r²SCAN with a U missed measured ones by 0.5 eV on average, and was about as often too wide as too narrow.", "r²SCAN+U can choose the wrong magnetic order, or give one to a crystal that really has none."], "caution": "Some of these results are doubtful; see the notes after them.", "values": {"electron_mass_mₑ": 26, "electron_masses_by_direction_mₑ": {"in the ab plane": 18, "along c": "over 50"}, "electron_density_of_states_mass_mₑ": 15, "effective_density_of_conduction_states_at_300_K_per_cm3": 1.4e+21, "distance_to_the_next_conduction_band_of_its_spin_eV": 1.01, "hole_mass_mₑ": 6.2, "hole_masses_by_direction_mₑ": {"in the ab plane": 4.1, "along c": "over 50"}, "hole_density_of_states_mass_mₑ": 11, "effective_density_of_valence_states_at_300_K_per_cm3": 8.7e+20, "distance_to_the_next_valence_band_of_its_spin_eV": 0.05}, "structure": {"cell": {"a": 5.724, "c": 7.368}, "sites": [["Tl", "1a", 0, 0, 0], ["V", "1b", 0, 0, 0.5], ["W", "2d", "1/3", "2/3", 0.2636], ["O", "2d", "1/3", "2/3", 0.0272], ["O", "6i", 0.1622, 0.8378, 0.3408]], "relaxed_in": "r²SCAN+U (U = 1 eV on V and 3 eV on W)", "starting_structure": "a calculated one from the Open Quantum Materials Database"}, "ground_state": {"method": "r²SCAN+U", "program": "dft", "energy_above_hull_meV_per_atom": 42, "magnetic_order": "antiferromagnetic"}, "notes_on_the_results": {"notes": ["Electrons: 17.9 mₑ in the ab plane and 620 along c, with a harmonic mean of 26.4. Their density-of-states mass, with all bands and valleys, is 14.7 mₑ. At the edge's own wavevector, the next band of its spin lies 1.02 eV higher. Among the states within 0.1 eV of the edge, that vertical distance falls to about 1.01 eV.", "Holes: 4.14 mₑ in the ab plane and 500 along c, with a harmonic mean of 6.19. Their density-of-states mass, with all bands and valleys, is 10.7 mₑ. At the edge's own wavevector, the next band of its spin lies 0.18 eV lower. Among the states within 0.1 eV of the edge, that vertical distance falls to about 0.05 eV.", "The gap of these bands, 1.48 eV, is well under HSE06's, 2.97, but HSE06 can overstate the gaps of such compounds, so either may be the nearer.", "The magnetic cell is twice as large as the crystal's primitive cell. That folds the bands, so the next band can be the same one, brought from another wavevector."], "on_the_method": {"known_error": "We have no test on magnets or on bands as narrow as its electrons' and holes', whose masses depend strongly on the functional and the U, and whose real carriers often hop as small polarons."}}, "run_times": {"this_property": ["r²SCAN+U single point with band energies, 5 runs (24 atoms, 144 k-points, spin-polarised): from 60 s (bands at 40 k-points) to 3.1 min (bands at 320 k-points) on 16 vCPUs, summing to 10 min.", "BoltzTraP2, band interpolation and Boltzmann transport (24 atoms, 6 bands, 259 irreducible k-points): 3 s on 4 vCPUs (AMD EPYC).", "Together these used 2.7 vCPU-hours."]}}